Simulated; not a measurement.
{"formula": "Hf2N", "space_group": "P-3m1", "property": "phonon-limited electrical resistivity", "method": {"name": "Harmonic phonons and their coupling to the electrons by linear response in r²SCAN, without spin–orbit coupling, and then the Boltzmann equation, whose result our own script scales to the converged plasma energy", "program": "dft", "known_error": "In our tests it gave 0.35 to 1.6 times the measured resistivities of 37 compounds, and typically 0.85 times."}, "notes": ["The mesh of phonons stands for a supercell 12 Å wide. The electrons' smearing of 0.4 eV, with which the phonons were calculated, can hide a weak charge-density wave. For the sums over the Fermi surface, the phonons and their coupling were interpolated onto a much denser mesh.", "The resistivity that is given without an axis is the inverse of the conductivity's mean over directions, the mean free path is a mean too, and the plasma energy a root mean square.", "In our tests on 20 superconductors, λ in r²SCAN was typically 1.5 times the value inferred from experiment."], "caution": "Some of these results are doubtful; see the notes after them.", "structure": {"cell": {"a": 3.224, "c": 5.165}, "sites": [["Hf", "2d", "1/3", "2/3", 0.2477], ["N", "1a", 0, 0, 0]], "relaxed_in": "r²SCAN", "starting_structure": "a calculated one from the Alexandria database"}, "values": {"resistivity_300K_microohm_cm": 40, "resistivity_by_axis_300K_microohm_cm": {"a": 42, "c": 37}, "resistivity_rise_300K_percent_per_K": 0.39, "resistivity_77K_microohm_cm": 5.9, "resistivity_of_8nm_wire_along_best_of_three_axes_300K_microohm_cm": 48, "current_weighted_mean_free_path_300K_nm": 3.3, "drude_lifetime_300K_fs": 6.8, "electronic_thermal_conductivity_by_wiedemann_franz_300K_W_per_m_K": 18, "plasma_energy_eV": 4.2, "plasma_energy_by_axis_eV": {"a": 4.1, "c": 4.5}, "root_mean_square_fermi_speed_1e6_m_per_s": 0.39, "states_of_both_spins_at_fermi_level_per_eV_per_atom": 0.69, "electron_phonon_coupling_lambda": 0.59, "transport_electron_phonon_coupling": 0.66, "phonon_energy_below_which_half_of_the_transport_coupling_lies_meV": 16, "phonon_energy_below_which_half_of_the_resistivity_at_77K_lies_meV": 14}, "ground_state": {"method": "r²SCAN", "program": "dft", "energy_above_hull_meV_per_atom": 0, "magnetic_order": "none"}, "notes_on_the_results": {"notes": ["In μΩ cm, the resistivity is 1207 times the transport coupling, λ_tr, over the square of the plasma energy in eV, times 0.91 for how fully 300 K excites the phonons, and times 0.99 for the rest: the current favours the states that scatter least, and the bands change within kT of the Fermi level. The rise with temperature and the value at 77 K are by Ziman's formula, which at 77 K lay 10 to 80% above the full Boltzmann equation in our tests.", "The wire is a square one along c, the best of three directions at right angles, whose walls scatter every electron diffusely. Wires in other directions may differ: in our two tests on cubic metals, they gave up to 7% more in NiAl, and about twice as much in ReO₃.", "The mean free path isn't scaled to the converged plasma energy, and its convergence with the mesh for the Fermi surface wasn't checked. With an eighth of the points on the mesh for the Fermi surface, the resistivity comes out 1% lower, and changes by up to 2% along single directions, and the wire's differs by 1%. The full mesh's density of states is within 3% of the converged one. The phonons' own mesh wasn't refined. At q = (0, 0, 0.5) and q = (0.5, 0, 0.5) in the reciprocal axes of the cell that is given, where a distortion would double the primitive cell, the phonons are merely interpolated, so an instability there could be missed."]}, "run_times": {"this_property": ["r²SCAN single point (3 atoms, 240 k-points): 3 s on 4 vCPUs (Intel Xeon 6975P-C).", "r²SCAN relaxation, 2 runs (3 atoms): 10 s (972 k-points, 4 steps) and 18 s (5,616 k-points, 5 steps) on 4 vCPUs (Intel Xeon).", "r²SCAN DFPT electron–phonon coupling with its ground state, Boltzmann resistivity and Eliashberg equations (3 atoms, 972 k-points, 36-point q-mesh, 18,432-point fine k- and q-mesh): 45 min on 60 vCPUs (Intel Xeon).", "Together these used 45 vCPU-hours."]}}